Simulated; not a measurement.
{"formula": "MgCdPtO4", "space_group": "Imma", "property": "relaxed structure and formation energy", "method": {"name": "r²SCAN", "program": "our DFT code", "known_error": "On oxides and halides in our tests, it missed measured formation enthalpies by 0.07 eV per atom and volumes by 1% on average. Its competing phases and elements may have used any of our builds. Put on one zero, their energies agreed within 0.13 meV per atom in nine of ten, but about one magnetic run in fifty ended in another state."}, "notes": ["A learned potential took the relaxation's first steps, and DFT finished it. No distortion of lower symmetry was looked for, except any that an order of spins or orbitals brings, so the crystal may be unstable against one.", "The values with spin–orbit coupling rest on a further run, with no atom moved. All the others leave it out. In our tests on six compounds, our DFT code and VASP differed by 0.01 eV per atom on average in the coupling's effect on the formation energy.", "The hull is built from a list of measured and predicted phases of these elements, in the same method. Most of those were relaxed by a learned potential and then loosely by DFT, which in a few left the potential's cell as it was.", "In our tests the cohesive energies of 22 transition metals missed by 0.4 eV per atom on average, and a compound carries its elements' errors in proportion.", "A label such as O1 counts that element's sites, in the structure's order.", "The formation energy is relative to hcp Mg, hcp Cd, fcc Pt and O₂ molecules.", "Our list of phases has no other structure of this formula, so none was compared.", "The gap of an oxide of Zn, Cd, In or tetravalent Sn in r²SCAN is often half the real one."], "values": {"formation_energy_eV_per_atom": -1.534, "energy_above_hull_meV_per_atom": 0, "cohesive_energy_eV_per_atom": 4.37, "band_gap_eV": 1.37, "gap_is_direct": true, "least_direct_gap_eV": 1.37, "density_g_per_cm3": 7.72, "volume_Å3_per_atom": 12.16, "magnetic_order": "none", "formation_energy_with_spin_orbit_eV_per_atom": -1.547, "band_gap_with_spin_orbit_eV": 1.39, "least_direct_gap_with_spin_orbit_eV": 1.39, "dimensions_of_bonding": 3, "is_polar": false, "nearest_neighbours_Å": {"Pt–O": 2.03, "Mg–O": 2.05, "Cd–O": 2.12}, "neighbours": {"Mg": "6 O (4 at 2.05 and 2 at 2.14 Å) [MgO₆ octahedron, angles 80 to 100°]", "Cd": "4 O (2 at 2.12 and 2 at 2.23 Å) [CdO₄ tetrahedron, angles 104 to 117°]", "Pt": "6 O (2 at 2.03 and 4 at 2.04 Å) [PtO₆ octahedron, angles 79 to 101°]", "O1": "1 Pt at 2.03 Å, 2 Mg at 2.05 Å and 1 Cd at 2.12 Å", "O2": "2 Pt at 2.04 Å, 1 Mg at 2.14 Å and 1 Cd at 2.23 Å"}, "shortest_distances_of_other_pairs_Å": {"Mg–Mg": 3.05, "Mg–Pt": 3.11, "Pt–Pt": 3.16, "Cd–Pt": 3.51, "Cd–Cd": 3.56, "Mg–Cd": 3.62}, "lowest_mixture_of_other_formulas": [{"formula": "Cd2PtO4", "space_group": "Pbam", "share_of_atoms": 0.5, "formation_energy_eV_per_atom": -1.059, "structure_is_from": "OQMD"}, {"formula": "Mg2PtO4", "space_group": "C2", "share_of_atoms": 0.5, "formation_energy_eV_per_atom": -2.009, "structure_is_by_analogy": true}], "energy_above_that_mixture_meV_per_atom": 0}, "structure": {"cell": {"a": 6.099, "b": 6.312, "c": 8.843}, "sites": [["Mg", "4c", 0.25, 0.25, 0.25], ["Cd", "4e", 0, 0.25, 0.6459], ["Pt", "4a", 0, 0, 0], ["O", "8h", 0, 0.035, 0.2282], ["O", "8i", 0.2119, 0.25, 0.0094]], "relaxed_in": "r²SCAN", "before_relaxation": {"source": "a calculated one from the Alexandria database", "space_group": "Imma", "cell": {"a": 6.181, "b": 6.4, "c": 8.975}, "sites": [["Mg", "4c", 0.25, 0.25, 0.25], ["Cd", "4e", 0, 0.25, 0.6478], ["Pt", "4a", 0, 0, 0], ["O", "8h", 0, 0.0361, 0.2279], ["O", "8i", 0.2118, 0.25, 0.0097]]}}, "notes_on_the_results": {"notes": ["Through its 6 O, Mg shares edges with 2 Mg and 4 Pt, and corners with 6 Cd. Through its 4 O, Cd shares corners with 6 Mg and 6 Pt. Through its 6 O, Pt shares edges with 4 Mg and 2 Pt, and corners with 6 Cd.", "The relaxed crystal is itself among the listed phases, one from Alexandria.", "No moments survive from a start with parallel spins.", "The band gap is direct, at the zone-boundary point k = (0, 0, 1). Here k is in the reciprocal axes of the conventional cell."]}, "run_times": {"relaxation_and_ground_state": ["The learned potential PET-MAD, first guess at the structure, which DFT may not use (14 atoms): 11 s on 4 vCPUs (Intel Xeon).", "Our DFT code, r²SCAN single point, 3 runs (14 atoms): from 8 s (48 k-points) to 28 s (6×6×6 k-mesh) on 4 vCPUs (Intel Xeon), summing to 53 s.", "Our DFT code, r²SCAN relaxation (14 atoms, 4×4×4 k-mesh, 5 steps): 18 s on 4 vCPUs (Intel Xeon).", "Our DFT code, r²SCAN single point with band energies, 2 runs (14 atoms, 4×4×4 k-mesh): 11 s (bands at 4 k-points) and 20 s (bands at 76 k-points) on 4 vCPUs (Intel Xeon).", "Our DFT code, r²SCAN+SOC single point with band energies (14 atoms, 48 k-points, bands at 10 k-points): 10 s on 16 vCPUs (Intel Xeon).", "Together these used 10 vCPU-minutes."]}}